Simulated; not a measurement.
{"formula": "LiAg3O2", "space_group": "Ibam", "property": "electric field gradients and quadrupole couplings", "method": {"name": "r²SCAN", "program": "dft", "known_error": "In our tests on 74 crystals, 83 quadrupole couplings of various elements lay typically 10% from the measured ones, and within 25% four times in five, though small ones can be far off."}, "notes": ["The gradients are for atoms at rest. Vzz is the tensor's principal value of largest size. A coupling is the size of eQVzz/h, for the isotope's tabulated quadrupole moment Q (Stone, IAEA, INDC(NDS)-0833, 2021). A site's number counts its element's sites in the structure's order.", "The remaining notes are on the crystal's structure and ground state.", "r²SCAN puts Cu's and Ag's filled d levels too high, so such a compound's gap is typically 0.8 to 1.5 eV too narrow, and can close."], "structure": {"cell": {"a": 5.963, "b": 9.948, "c": 5.657}, "sites": [["Li", "4a", 0, 0, 0.25], ["Ag", "4d", 0.5, 0, 0], ["Ag", "8e", 0.25, 0.25, 0.25], ["O", "8j", 0.1808, 0.0959, 0]], "relaxed_in": "r²SCAN", "starting_structure": "a measured one from the Crystallography Open Database"}, "values": {"sites": {"Li": {"Vzz_1e21_V_per_m2": -0.186, "asymmetry": 0.27, "Vzz_axis": "along c", "isotope": "7Li", "quadrupole_coupling_size_MHz": 0.18, "highest_NQR_line_MHz": 0.091}, "Ag1": {"Vzz_1e21_V_per_m2": -17.2, "asymmetry": 0.23}, "Ag2": {"Vzz_1e21_V_per_m2": -17.0, "asymmetry": 0.08}, "O": {"Vzz_1e21_V_per_m2": 2.2, "asymmetry": 0.2, "isotope": "17O", "quadrupole_coupling_size_MHz": 1.36, "highest_NQR_line_MHz": 0.406}}}, "ground_state": {"method": "r²SCAN", "program": "dft", "energy_above_hull_meV_per_atom": 0, "magnetic_order": "none"}, "run_times": {"this_property": ["r²SCAN single point with electric field gradients (12 atoms, 245 k-points): 9 s on 4 vCPUs (AMD EPYC)."]}}